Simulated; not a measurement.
{"formula": "HfTiPd2Sn2", "space_group": "Pm", "property": "elastic stiffness", "method": {"name": "r²SCAN, from the stresses under strains of about 1% with the atoms relaxed, at 0 K", "program": "dft", "known_error": "In our tests of r²SCAN on semiconductors and insulators without moments, the bulk modulus was typically 6% from the measured one (167 crystals), and the shear modulus 4%, mostly too high (57)."}, "notes": ["The constants are the independent ones, in Voigt's notation, with x along a and y in the plane of a and b.", "The first three moduli are a polycrystal's, as Hill's means of Reuss's and Voigt's bounds, and they give the sound speeds and the Debye temperature. The hydrostatic bulk modulus is a single crystal's, in the limit of zero pressure. The minimum conductivity is Cahill's estimate of what vibrations alone would carry in the same solid fully disordered, at high temperature, and isn't the crystal's.", "An elastically stable crystal can still have unstable vibrations.", "The values leave out spin–orbit coupling.", "The remaining notes are on the crystal's structure and ground state.", "In an intermetallic compound, boride, carbide or silicide of a transition metal, the gap in r²SCAN can be too wide as well as too narrow."], "structure": {"cell": {"a": 8.839, "b": 4.422, "c": 13.256, "beta": 109.47}, "sites": [["Hf", "1a", 0, 0, 0], ["Hf", "1a", 0.2501, 0, 0.4982], ["Hf", "1a", 0.501, 0, 0], ["Hf", "1b", 0.1241, 0.5, 0.748], ["Ti", "1a", 0.7483, 0, 0.4971], ["Ti", "1b", 0.3759, 0.5, 0.2499], ["Ti", "1b", 0.6243, 0.5, 0.7471], ["Ti", "1b", 0.8748, 0.5, 0.25], ["Pd", "1a", 0.1864, 0, 0.8739], ["Pd", "1a", 0.4391, 0, 0.3722], ["Pd", "1a", 0.6873, 0, 0.8714], ["Pd", "1a", 0.9342, 0, 0.373], ["Pd", "1b", 0.0632, 0.5, 0.1283], ["Pd", "1b", 0.3157, 0.5, 0.6237], ["Pd", "1b", 0.5658, 0.5, 0.1279], ["Pd", "1b", 0.8083, 0.5, 0.6211], ["Sn", "1a", 0.1255, 0, 0.2506], ["Sn", "1a", 0.3783, 0, 0.7488], ["Sn", "1a", 0.6261, 0, 0.2508], ["Sn", "1a", 0.8693, 0, 0.7449], ["Sn", "1b", 0.2517, 0.5, 0.0028], ["Sn", "1b", 0.5021, 0.5, 0.4963], ["Sn", "1b", 0.7501, 0.5, 0.9988], ["Sn", "1b", 0.9952, 0.5, 0.4968]], "relaxed_in": "r²SCAN", "starting_structure": "a calculated one from the Open Quantum Materials Database"}, "values": {"bulk_modulus_GPa": 133, "shear_modulus_GPa": 58.0, "young_modulus_GPa": 152, "poisson_ratio": 0.31, "elastically_stable": true, "elastic_constants_GPa": {"C11": 216, "C12": 79.2, "C13": 102, "C22": 217, "C23": 102, "C33": 194, "C44": 67.3, "C55": 67.7, "C66": 45.8, "C15": 0.1, "C25": 0.0, "C35": -0.1, "C46": -0.2}, "density_g_per_cm3": 9.2, "hydrostatic_bulk_modulus_GPa": 133, "bulk_modulus_bounds_GPa": [133, 133], "shear_modulus_bounds_GPa": [57.0, 59.1], "universal_anisotropy_index": 0.19, "bulk_over_shear_modulus": 2.29, "young_moduli_along_x_y_z_GPa": [158, 159, 124], "linear_compressibilities_along_x_y_z_per_TPa": [2.52, 2.51, 2.5], "longitudinal_sound_speed_km_per_s": 4.78, "transverse_sound_speed_km_per_s": 2.51, "mean_sound_speed_km_per_s": 2.81, "debye_temperature_K": 306, "minimum_lattice_thermal_conductivity_W_per_m_K": 0.73}, "ground_state": {"method": "r²SCAN", "program": "dft", "energy_above_hull_meV_per_atom": 6, "magnetic_order": "none"}, "run_times": {"this_property": ["r²SCAN relaxation in a fixed cell for the elastic constants, 9 runs (24 atoms, 120 k-points): from 2.2 min (3 steps) to 4.5 min (4 steps) on 16 vCPUs (Intel Xeon), summing to 29 min."]}}